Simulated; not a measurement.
{"formula": "BiSbTe3", "space_group": "P2/m", "property": "a dopant's or impurity's charge states, levels and formation energy", "of": {"defect": "Si on Sb's site"}, "series": ["Guests on Sb's site in BiSbTe3 (P2/m)", "Si on Sb's site in different crystals"], "results": {"r²SCAN+rVV10": {"method": {"name": "r²SCAN+rVV10 supercell at one k-point, searched from several starting structures in PBEsol, corrected for its size, and set against HSE06's band edges, with the energies of the states that are stable or nearly so from a larger supercell of 100 atoms at four k-points", "program": "VASP 6.6.1 for the supercells and the alignment of the band edges, and our DFT code for the host's permittivities, gap in HSE06 and competing phases, with our own scripts for the search, the relaxations and the size correction", "known_error": "As it's run here, 23 levels of single acceptors were 0.20 eV from measured ones on average, or 48% of their mean depth, and mostly too deep. It gave no value for 1 more, which may be the harder ones. For impurities of all sorts it missed our pass mark in Ge, since it lacked over a fifth of the levels and it often mistook the change from one guest to another: 29 levels were 24% of the gap off on average, and mostly too high. The tests of the method as it's run here weren't blind: the calculation, and our rules for which values count, were refined after results on those cases had been seen, though nothing was fitted to them. With earlier builds and no larger supercell, a blind test missed our pass mark on 15 acceptors, whose depths were 0.20 eV from measured ones on average (75% of the mean depth), and mostly too large. Formation energies were checked only for 8 interstitial 3d metals in Si, and were 0.43 eV (16%) from measured ones on average, and mostly too low.", "formation_energies": "They are VASP's, all shifted by under 0.01 eV, which is our DFT code's difference from it on single points at a charge of −1, each with its own elements. That is because VASP's PAW files here are lighter."}, "values": {"host_band_gap_in_HSE06_eV": 0.6, "stable_charges": [1, -1], "transition_levels": [{"charges": "+1/-1", "above_valence_band_eV": 0.1, "below_conduction_band_eV": 0.5}], "formation_energy_with_fermi_level_at_valence_band_top_eV": {"+1": 1.0, "-1": 1.21}, "formation_energy_with_fermi_level_in_mid_gap_eV": 0.9, "growth_for_these_energies": {"favours_the_defect": "most", "chemical_potentials_from_elements_at_0_K_eV": {"Si": -0.42, "Sb": -0.33}, "in_equilibrium_with": ["solid Sb₂Te₃ from the Materials Project", "solid Bi₂Te₃ from the Materials Project", "solid BiSiTe₃ from OQMD"]}}, "bader_charges": {"method": "Bader's partition of r²SCAN+rVV10's density in our DFT code, on VASP's structures and spins, in units of e. They are usually much smaller than formal charges.", "by_the_cell's_charge": {"+1": {"guest": 0.74, "atom_that_it_replaces": 0.6, "nearest_neighbours": [{"element": "Te", "count": 4, "mean_charge": -0.41, "in_the_perfect_crystal": -0.43}]}, "−1": {"guest": 0.44, "atom_that_it_replaces": 0.6, "nearest_neighbours": [{"element": "Te", "count": 6, "mean_charge": -0.49, "in_the_perfect_crystal": -0.48}]}}}, "second_code": {"method": "Our DFT code repeated the stable states in r²SCAN+rVV10 as single points on VASP's structures and spins, with its own PAW files and its own energies of the elements. It then searched each for a lower electronic state, with the spin free and the atoms held. The structures, the band edges, any change in a larger supercell and any hydrogen-like estimate are taken from the first calculation, so those aren't checked.", "levels_above_valence_band": {"(+1/−1)": {"VASP_eV": 0.1, "dft_eV": 0.12, "difference_as_percent_of_the_gap": 3.5}}, "formation_energy_from_the_elements_in_mid_gap": {"VASP_eV": 0.81, "dft_eV": 0.81, "difference_as_percent": 0.1}, "search_by_charge": {"+1": "It found no state more than 0.05 eV lower.", "−1": "It found no state more than 0.05 eV lower."}}}, "HSE06": {"method": {"name": "HSE06 supercell at one k-point, with the atoms relaxed from where r²SCAN+rVV10 left them after a search in PBEsol, and corrected for its size, with r²SCAN+rVV10's changes of energy in a larger supercell of 100 atoms at four k-points", "program": "Our DFT code, after the semilocal runs in VASP 6.6.1, with our own scripts for the search, the relaxations and the size correction", "known_error": "As it's run here, 22 levels of single acceptors were 0.12 eV from measured ones on average, or 29% of their mean depth. It gave no value for 2 more, which may be the harder ones. For impurities of all sorts it missed our pass mark in Ge, since it lacked over a fifth of the levels and it often mistook the change from one guest to another: 30 levels were 24% of the gap off on average, and mostly too high. The tests of the method as it's run here weren't blind: the calculation, and our rules for which values count, were refined after results on those cases had been seen, though nothing was fitted to them."}, "values": {"host_band_gap_eV": 0.63, "stable_charges": [1, -1], "transition_levels": [{"charges": "+1/-1", "above_valence_band_eV": 0.18, "below_conduction_band_eV": 0.45}]}}, "DD-RSH-CAM": {"method": {"name": "DD-RSH-CAM supercell at one k-point, with the atoms relaxed from where r²SCAN+rVV10 left them after a search in PBEsol, and corrected for its size, with r²SCAN+rVV10's changes of energy in a larger supercell of 100 atoms at four k-points", "program": "Our DFT code, after the semilocal runs in VASP 6.6.1, with our own scripts for the search, the relaxations and the size correction", "known_error": "As it's run here, 20 levels of single acceptors were 0.53 eV from measured ones on average, or 122% of their mean depth, and mostly too deep. We count that as a miss. It gave no value for 4 more, which may be the harder ones. For impurities of all sorts it missed our pass mark in Ge, since it lacked over a fifth of the levels and it often mistook the change from one guest to another: 30 levels were 23% of the gap off on average, and mostly too high. The tests of the method as it's run here weren't blind: the calculation, and our rules for which values count, were refined after results on those cases had been seen, though nothing was fitted to them."}, "values": {"host_band_gap_eV": 0.47, "stable_charges": [1, -1], "further_charges_may_be_stable": true, "transition_levels": [{"charges": "+1/-1", "above_valence_band_eV": 0.01, "below_conduction_band_eV": 0.46}]}}}, "agreement": "The functionals r²SCAN+rVV10, HSE06 and DD-RSH-CAM agree that this defect can turn positive (a donor level) or negative (an acceptor level), and that it is stable at a charge of +1 and −1. A level counts here however deep it is, and needn't dope the crystal. Further charges may be stable in DD-RSH-CAM. The one level that can be compared is (+1/−1): r²SCAN+rVV10, HSE06 and DD-RSH-CAM put it 17%, 29% and 2% of the way up their gaps, and differ by 27% of the gap. These results aren't independent: the hybrids start from r²SCAN+rVV10's structures and spins, or from each other's, and try no other charge, and r²SCAN+rVV10 takes HSE06's band edges.", "formation_energy_from_the_elements_in_mid_gap": {"about": "The guest comes from its element at 0 K, and any atom that it replaces returns to its own, so no compound limits their chemical potentials. The Fermi level is in the middle of HSE06's gap, and each method has its own lowest charge there. The elements have r²SCAN's structures and magnetic orders in each method, but for weak moments and moves worth under 0.05 eV, and any change that r²SCAN found in a larger supercell is added in each. Unless it's noted otherwise, the r²SCAN and rev-vdW-DF2 values are VASP's, shifted by our DFT code's difference from it on single points in r²SCAN. The HSE06 value comes from the same code and supercells as its levels, with no dispersion forces. The rev-vdW-DF2 value comes from single points in VASP on r²SCAN's structures and spins, at each charge within 0.5 eV of the lowest in r²SCAN. HSE06's and rev-vdW-DF2's formation energies haven't been checked against measurements.", "r²SCAN+rVV10": {"program": "VASP, shifted towards our DFT code", "charge": -1, "energy_eV": 0.81}, "HSE06": {"program": "our DFT code", "charge": -1, "energy_eV": 0.75, "by_charge_with_fermi_level_at_valence_band_top_eV": {"+1": 0.71, "−1": 1.07}}, "rev-vdW-DF2": {"program": "VASP, shifted towards our DFT code", "charge": -1, "energy_eV": 0.65}, "agreement": {"on_the_sign": "they agree", "spread_eV": 0.16, "spread_as_percent_of_the_mean_size": 22}}, "explaining_quantities": {"about": "These are for the first supercell, and the charges that came out stable, except those whose energy is only an estimate. Each functional relaxes from the last one's structure, and stops once it's predicted to gain under 8 meV more (16 in r²SCAN, after its first step), so distances may be a few hundredths of an Å off its own minimum, or still the last one's. One k-point can split bonds that should be equal, by as much as 6% for a soft centre in a narrow gap, and so a splitting of that size doesn't show a real distortion. A guest's move off its site may be false too. Orbitals are Kohn–Sham ones at the supercell's one k-point, which misses the band edges, and count from that functional's own valence-band top with no correction for the cell's charge, so they aren't transition levels. The nearest atoms needn't all be bonded.", "host_band_edges_on_r²SCAN+rVV10's_structure_with_the_mean_potentials_aligned": {"r²SCAN+rVV10": {"valence_band_top_eV": 0.0, "conduction_band_bottom_eV": 0.44}, "HSE06": {"valence_band_top_eV": -0.16, "conduction_band_bottom_eV": 0.44}}, "host_static_permittivity_in_r²SCAN_principal_values": [27.1, 157.0, 159.9], "r²SCAN+rVV10": {"moments_and_shares": "within VASP's atomic spheres", "nearest_atoms_of_the_replaced_atom_Å": {"Te": [2.98, 3.01, 3.02, 3.19, 3.2, 3.22]}, "by_charge": {"+1": {"nearest_atoms_Å": {"Te": [2.55, 2.57, 2.57, 2.61, 3.89, 3.96]}, "guest_off_its_site_Å": 0.76, "largest_move_of_a_host_atom_Å": 0.68, "the_cell's_moment_μB": 0, "highest_filled_orbital": {"eV": -0.29, "percent_on_the_guest": 0}, "lowest_empty_orbital": {"eV": 0.57, "percent_on_the_guest": 12}}, "-1": {"nearest_atoms_Å": {"Te": [2.78, 2.8, 2.81, 3.16, 3.18, 3.19]}, "guest_off_its_site_Å": 0.02, "largest_move_of_a_host_atom_Å": 0.21, "the_cell's_moment_μB": 0, "highest_filled_orbital": {"eV": -0.13, "percent_on_the_guest": 9}, "lowest_empty_orbital": {"eV": 0.64, "percent_on_the_guest": 1}}}}, "HSE06": {"moments_and_shares": "Hirshfeld's and Voronoi's, in our DFT code", "nearest_atoms_of_the_replaced_atom_Å": {"Te": [2.96, 2.99, 3.0, 3.18, 3.2, 3.21]}, "by_charge": {"+1": {"nearest_atoms_Å": {"Te": [2.55, 2.55, 2.55, 2.56, 3.94], "Bi": [3.95]}, "guest_off_its_site_Å": 0.79, "largest_move_of_a_host_atom_Å": 0.73, "the_cell's_moment_μB": 0, "highest_filled_orbital": {"eV": -0.28, "percent_on_the_guest": 1}, "lowest_empty_orbital": {"eV": 0.91, "percent_on_the_guest": 3}}, "-1": {"nearest_atoms_Å": {"Te": [2.76, 2.78, 2.78, 3.18, 3.21, 3.21]}, "guest_off_its_site_Å": 0.04, "largest_move_of_a_host_atom_Å": 0.2, "the_cell's_moment_μB": 0, "highest_filled_orbital": {"eV": -0.12, "percent_on_the_guest": 9}, "lowest_empty_orbital": {"eV": 0.91, "percent_on_the_guest": 2}}}}, "DD-RSH-CAM": {"moments_and_shares": "Hirshfeld's and Voronoi's, in our DFT code", "nearest_atoms_of_the_replaced_atom_Å": {"Te": [2.97, 3.0, 3.01, 3.19, 3.2, 3.22]}, "by_charge": {"+1": {"nearest_atoms_Å": {"Te": [2.55, 2.56, 2.56, 2.59, 3.93], "Bi": [3.96]}, "guest_off_its_site_Å": 0.79, "largest_move_of_a_host_atom_Å": 0.72, "the_cell's_moment_μB": 0, "highest_filled_orbital": {"eV": -0.29, "percent_on_the_guest": 1}, "lowest_empty_orbital": {"eV": 0.7, "percent_on_the_guest": 7}}, "-1": {"nearest_atoms_Å": {"Te": [2.76, 2.79, 2.79, 3.16, 3.19, 3.2]}, "guest_off_its_site_Å": 0.03, "largest_move_of_a_host_atom_Å": 0.21, "the_cell's_moment_μB": 0, "highest_filled_orbital": {"eV": -0.16, "percent_on_the_guest": 8}, "lowest_empty_orbital": {"eV": 0.72, "percent_on_the_guest": 2}}}}}, "structure": {"host": {"relaxed_in": "r²SCAN+rVV10", "relaxed_by": "our DFT code", "cell": {"a": 7.526, "b": 4.339, "c": 10.692, "beta": 103.61}, "sites": [["Bi", "2m", 0.3967, 0, 0.1951], ["Sb", "2n", 0.1013, 0.5, 0.8084], ["Te", "1a", 0, 0, 0], ["Te", "1e", 0.5, 0.5, 0], ["Te", "2m", 0.2064, 0, 0.646], ["Te", "2n", 0.2771, 0.5, 0.3604]], "starting_structure": "an ordered model of a disordered alloy, made by putting other elements into a structure from the Materials Project or the Crystallography Open Database and relaxing it with the learned potential PET-OMat"}, "defect_in_r²SCAN+rVV10": {"supercell_vectors_Å": [[-7.526, 8.678, 0.004], [5.016, 4.339, 10.388], [2.51, 8.678, -10.393]], "the_16_nearest_atoms_from_the_guest_by_charge_Å": {"+1": [["Te", 1.41, -1.75, -1.21], ["Te", -2.2, 0.4, -1.26], ["Te", 1.21, 2.15, -0.73], ["Te", -0.71, -1.27, 2.17], ["Te", -1.0, 2.66, 2.66], ["Te", 2.86, 0.43, 2.71], ["Bi", -3.51, -1.78, 0.55], ["Sb", 0.22, -3.95, 0.5], ["Bi", -3.51, 2.62, 0.62], ["Bi", 4.05, -1.71, 0.6], ["Te", -0.87, -1.7, -4.13], ["Te", -2.23, -3.91, -1.2], ["Sb", 0.16, 4.75, 0.72], ["Bi", 4.05, 2.52, 0.66], ["Te", 2.74, 0.45, -4.07], ["Te", -0.77, 2.73, -4.18]], "-1": [["Te", 1.11, -2.0, -1.58], ["Te", 1.11, 2.04, -1.57], ["Te", -2.28, 0.0, -1.63], ["Te", -1.21, -2.12, 2.01], ["Te", -1.2, 2.14, 2.02], ["Te", 2.48, 0.02, 2.0], ["Bi", -3.68, -2.15, 0.01], ["Bi", -3.69, 2.15, 0.0], ["Sb", -0.02, 4.27, 0.03], ["Sb", 0.01, -4.29, 0.03], ["Bi", 3.76, 2.14, 0.0], ["Bi", 3.76, -2.15, -0.01], ["Sb", -2.46, 0.02, 4.01], ["Bi", 1.3, -2.15, 4.06], ["Bi", 1.28, 2.19, 4.06], ["Te", 2.48, 0.03, -4.61]]}}}, "notes": {"on all the methods": ["Charges from +1 to −1 were calculated, in a supercell of 50 atoms whose images lie 11.5 Å apart. There, at one mean-value k-point, away from Γ, VASP relaxed 43 defect structures with PBEsol, and then, with r²SCAN+rVV10, the best at each charge that the defect held. A relaxation stops, often at its first step in the second functional, once it is predicted to gain under 4 meV more in the first or 8 meV in the second (16 after its first step), and that gain is counted. One that runs out of steps may have up to 50 meV left. The size correction (after Kumagai and Oba) uses a static permittivity of 27 to 160 by axis. Across a direct gap of only 0.47 eV that permittivity may be too large, and so the correction too small. It may also be unconverged. Of the structures in PBEsol, 20 began from random distortions, at charges of +1, 0 and −1. Where PBEsol left other forms near the best there, the lowest few were relaxed in r²SCAN+rVV10 too. Last, two in PBEsol began from the best structure of a nearby charge. That stage, with its finds carried to nearby charges, lowered the first supercell's own state by 0.51 eV at +1.", "Only the nearest neighbours are listed, so longer bonds may be left out.", "Every value leaves out spin–orbit coupling, which in r²SCAN+rVV10 narrows the host's gap by 0.35 eV (78%).", "The host was relaxed with its symmetry kept. On a coarser k-mesh that both codes took, VASP's gap with the supercell's PAW files differs from our DFT code's in HSE06 by −0.069 eV (−11.4%), and in DD-RSH-CAM by −0.055 eV (−11.9%). The conduction-band bottom is set by our DFT code's gap, so depths below it from VASP's cells would change by as much against VASP's own.", "DD-RSH-CAM's share of exact exchange comes from the electronic permittivity in r²SCAN, and wasn't made self-consistent. Fitted to the screening in the random-phase approximation on r²SCAN's bands, its inverse range is 1.17 Å⁻¹.", "Spin–orbit coupling closes the host's gap in r²SCAN, or nearly does, and may invert its bands, so that gap's change may understate how far the edges move.", "The search can still miss a lower structure. In 91 settled defects of a random sample, twelve further random starting structures at each charge that they held lowered the least energy at some Fermi level by over 0.1 eV in 11, in r²SCAN's first supercell. The median of those falls was 0.4 eV (17% of the gap), and the largest 1.9 eV. Counting unstable charges too, 27 of 424 states fell by over 0.1 eV. This record's values include no such further random structures.", "To scale any error here, 0.1 eV is 17% of this crystal's gap in HSE06. The tests and other runs of ours that the methods' notes cite mostly used earlier builds of the programs."], "on r²SCAN+rVV10": ["Aligned by the mean electrostatic potential, HSE06's valence-band top lies 0.16 eV below r²SCAN+rVV10's, and its conduction-band bottom 0.01 eV above r²SCAN+rVV10's, whose gap is 0.44 eV with the supercell's settings. Unless it is said below, a deep level stays put while those edges move, so its depth changes by that edge's shift.", "With r²SCAN+rVV10, VASP also relaxed the states that are stable or nearly so in a larger supercell, of 100 atoms whose images lie 15.1 Å apart, and corrected them likewise. That changed their energies by +0.13 eV at +1, +0.07 eV at 0 and +0.01 eV at −1. In that cell they and the perfect crystal were last relaxed with four k-points in place of one, which by itself changed their energies by up to 0.02 eV, except that a state with a trapped or a widely spread carrier kept one, and takes that change from a state without it. The results include those changes, while the structures are the first cell's. Any other charge takes the change of the nearest one that was repeated. Counting from the valence-band top, the first cell alone gave (+1/−1) at 0.16 eV.", "The level (+1/−1) takes more than one electron at once (negative U), and there the charge 0 lies 0.10 eV higher by a hydrogen-like estimate.", "At a charge of −1, it has 6 Te at 2.78 to 3.19 Å, where Sb had 6 Te at 2.99 to 3.21 Å. At a charge of +1, it has 4 Te at 2.55 to 2.61 Å, where Sb had 6 Te at 2.99 to 3.21 Å (of which 2 Te are now 3.89 to 3.96 Å away), and lies 0.8 Å off the site.", "These energies put the crystal 2 meV per atom above its competing phases of other formulas, which is within the functional's error, so it is taken as level with them, which narrows the chemical potentials' range or fixes them.", "The level (+1/−1) lies so near the valence-band top that the charge +1 may not be stable.", "The chemical potentials rest on energies at 0 K in r²SCAN+rVV10, by our DFT code, of the elements, the host and any competing phases, each relaxed within its symmetry and searched for lower magnetic states in small cells. Those phases were picked from lists of known and predicted crystals by earlier calculations and learned potentials' estimates, so one may have been missed. Unmeasured cells that seem to be only the host with a little of the guest weren't counted.", "The formation energy depends only on the difference between the two chemical potentials, and other pairs may give the same.", "The potentials depend on a compound of which our lists have no measured structure. If it isn't really so stable, the defect would usually cost less."], "on HSE06": ["Our DFT code then relaxed the perfect cell and three of the defect's structures in HSE06, on the same lattice but without dispersion forces. The perfect cell's atoms moved by up to 0.05 Å, which gained 0.05 eV, and the defect's structures were given the same moves beforehand. The valence-band top and the gap of 0.63 eV are HSE06's by our DFT code for the crystal's own cell, whose atoms were relaxed likewise, but on a k-mesh and with its symmetry kept. That widened the gap by 0.03 eV.", "At each structure's end our DFT code searched for a lower electronic state, with the net spin free. The atoms were held in that search, so it can miss a state that is lower only once they have moved. For the states that count it found none more than 0.03 eV lower.", "With r²SCAN+rVV10, VASP also relaxed the states that are stable or nearly so in a larger supercell, of 100 atoms whose images lie 15.1 Å apart, and corrected them likewise. That changed their energies by +0.13 eV at +1, +0.07 eV at 0 and +0.01 eV at −1. In that cell they and the perfect crystal were last relaxed with four k-points in place of one, which by itself changed their energies by up to 0.02 eV, except that a state with a trapped or a widely spread carrier kept one, and takes that change from a state without it. HSE06 wasn't run in that cell, and its energies at those charges are given the same changes. Any other charge takes the change of the nearest one that was repeated.", "As the Fermi level rises through the gap, the defect's charge goes from +1 to −1. (+1/−1) lies 0.18 eV above the valence-band top and 0.45 eV below the conduction-band bottom. It takes more than one electron at once (negative U), and there the charge 0 lies 0.18 eV higher by a hydrogen-like estimate.", "Counting from the valence-band top, the study from r²SCAN+rVV10's energies, in HSE06's gap of 0.60 eV on r²SCAN's structure, has (+1/−1) at 0.10 eV.", "At a charge of −1, it has 6 Te at 2.76 to 3.21 Å, where Sb had 6 Te at 2.96 to 3.20 Å. At a charge of +1, it has 4 Te at 2.55 Å, where Sb had 6 Te at 2.96 to 3.20 Å (of which 2 Te are now 3.94 to 3.98 Å away), and lies 0.8 Å off the site, and 2 Te atoms have moved 0.7 Å towards the defect's site.", "The defect's own relaxation in HSE06 gained 0.04 eV at +1, 0.02 eV at 0 and 0.02 eV at −1."], "on DD-RSH-CAM": ["Our DFT code then relaxed the perfect cell and three of the defect's structures in DD-RSH-CAM, on the same lattice but without dispersion forces. The perfect cell's atoms moved by up to 0.02 Å, which gained 0.00 eV, and the defect's structures were given the same moves beforehand. The valence-band top and the gap of 0.47 eV are DD-RSH-CAM's by our DFT code for the crystal's own cell, whose atoms were relaxed likewise, but on a k-mesh and with its symmetry kept. That widened the gap by 0.01 eV. DD-RSH-CAM's share of exact exchange falls from 100% at short range to 3% at long range, which is the inverse of the crystal's electronic permittivity, and is half way between at 0.4 Å.", "At each structure's end our DFT code searched for a lower electronic state, with the net spin free. The atoms were held in that search, so it can miss a state that is lower only once they have moved. For the states that count it found none more than 0.03 eV lower.", "With r²SCAN+rVV10, VASP also relaxed the states that are stable or nearly so in a larger supercell, of 100 atoms whose images lie 15.1 Å apart, and corrected them likewise. That changed their energies by +0.13 eV at +1, +0.07 eV at 0 and +0.01 eV at −1. In that cell they and the perfect crystal were last relaxed with four k-points in place of one, which by itself changed their energies by up to 0.02 eV, except that a state with a trapped or a widely spread carrier kept one, and takes that change from a state without it. DD-RSH-CAM wasn't run in that cell, and its energies at those charges are given the same changes. Any other charge takes the change of the nearest one that was repeated.", "As the Fermi level rises through the gap, the defect's charge goes from +1 to −1. (+1/−1) lies 0.01 eV above the valence-band top and 0.46 eV below the conduction-band bottom. It takes more than one electron at once, but there the charge 0 lies 0.01 eV higher by a hydrogen-like estimate, so near that a negative U isn't shown.", "Counting from the valence-band top, the study from r²SCAN+rVV10's energies, in HSE06's gap of 0.6 eV, has (+1/−1) at 0.10 eV. That puts (+1/−1) 0.50 eV below HSE06's conduction-band bottom.", "At a charge of −1, it has 6 Te at 2.76 to 3.20 Å, where Sb had 6 Te at 2.98 to 3.21 Å. At a charge of +1, it has 4 Te at 2.55 to 2.59 Å, where Sb had 6 Te at 2.98 to 3.21 Å (of which 2 Te are now 3.93 to 3.98 Å away), and lies 0.8 Å off the site, and 2 Te atoms have moved 0.7 Å towards the defect's site.", "The defect's own relaxation in DD-RSH-CAM gained 0.02 eV at +1, 0.01 eV at 0 and 0.01 eV at −1.", "The level (+1/−1) lies so near the valence-band top that the charge +1 may not be stable."]}, "run_times": ["HSE06 single point, with a search for lower states, in our DFT code (50 atoms): 13 s on one H100.", "HSE06 relaxation, with a search for lower states, in our DFT code, 4 runs (50 atoms): 161 to 1,144 s each on 8 vCPUs (AMD EPYC, Intel Xeon).", "HSE06 band edges of the host in our DFT code (10 atoms): 12 s on 16 vCPUs (AMD EPYC).", "HSE06 relaxation of the host's own cell in our DFT code (10 atoms): 47 s on 8 vCPUs (AMD EPYC).", "HSE06 band edges of the host in our DFT code (10 atoms): 24 s on 8 vCPUs (AMD EPYC).", "DD-RSH-CAM single point, with a search for lower states, in our DFT code (50 atoms): 219 s on 8 vCPUs (AMD EPYC).", "DD-RSH-CAM relaxation, with a search for lower states, in our DFT code, 4 runs (50 atoms): 155 to 995 s each on 8 vCPUs (AMD EPYC, Intel Xeon).", "DD-RSH-CAM band edges of the host in our DFT code (10 atoms): 14 s on 16 vCPUs (AMD EPYC).", "DD-RSH-CAM relaxation of the host's own cell in our DFT code (10 atoms): 58 s on 8 vCPUs (AMD EPYC).", "DD-RSH-CAM band edges of the host in our DFT code (10 atoms): 74 s on 8 vCPUs (Intel Xeon).", "HSE06 single point of a reference in our DFT code, 2 runs (2 atoms): 7 to 18 s each on 8 vCPUs (AMD EPYC).", "r²SCAN+rVV10 single point, with a search for lower states, in our DFT code, 3 runs (50 atoms): 42 to 161 s each on 8 vCPUs (AMD EPYC, Intel Xeon).", "r²SCAN+rVV10 single point of a reference in our DFT code, 2 runs (2 atoms): 6 to 7 s each on 8 vCPUs (Intel Xeon)."]}